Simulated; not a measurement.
{"material": "amorphous HfO₂", "defect": "P in place of O", "method": "These results are calculated by density functional theory, in the hybrid HSE06 unless a key names another functional. The film is modelled by 6 periodic cells, with no surface, which were chosen from 12 for a low energy and a wide gap. First the learned potential PET-MAD-S 1.6 quenched them from the melt at about 70 K/ps, with springs to keep hot anions from pairing. r²SCAN then aged each by keeping whichever of over 100 local disturbances lowered it, and r²SCAN+rVV10 relaxed it to zero stress. Plain r²SCAN then relaxed its atoms once more. Each site is a random O atom of a cell. The film only relaxes about the defect, and isn't melted or annealed with it, so an impurity that was there during growth may be bonded otherwise. Our plane-wave PAW DFT code relaxed each charge at fixed volume and spin, first in r²SCAN (500 eV) from distorted starts and from the neighbouring charges' structures, and then in HSE06 (450 eV) from the best of those, at Γ. Spin–orbit coupling and zero-point motion are left out. Charged cells have Kumagai and Oba's correction, and vertical levels that of Gake et al., both in our own code, with the film's dielectric constants from perturbation theory in r²SCAN, at Γ in one to three of its cells.", "known_error": "In our tests, mostly on vacancies, H and main-group guests in oxides and nitrides, a site's thermodynamic level in HSE06 moved by 0.05 eV in VASP at the same structures (root mean square), by 0.2 in a cell four times as large, and by 0.2 with 60% more starts, which moved a mean of six sites by 0.1. Most hardly moved, and a few by 1 eV or more. Those starts moved HSE06's vertical levels by 0.4 eV, and formation energies in both HSE06 and r²SCAN by 0.2, apart from two sites in Si₃N₄. Where we compared them, HSE06's gaps of such cells lay from about 1.5 eV under measured ones (SiO₂ and AlN) to about 1 over (Nb₂O₅), so whether a level near an edge is in a real film's gap isn't settled.", "check_against_measurements": "In HSE06, eleven vertical levels in amorphous oxides were 0.9 eV from measured absorption, photoemission and detrapping energies (root mean square), which misses our bar of 0.6, though an absorption also has the attraction that these leave out. The error in a change was 1.2 eV, against 2.1 for predicting none. HSE06's thermodynamic levels in two silicate glasses failed against redox potentials in melts: under 80% of pairs were in order, and changes were worse than predicting none. A melt compensates each charge and these cells don't, and the errors follow the defect's charge, by about 1 eV for each unit.", "definitions": "A level is the Fermi level at which two relaxed charges are equal in energy, whatever barrier lies between them. A vertical level keeps the atoms of its first charge, and has no attraction between electron and hole. Each method's edges are its own highest filled and lowest empty levels of the same cell with nothing added. They can be tail states, and they and the film's own traps can lie on the miscoordinated atoms that a fast quench leaves. U is the level at which a charge gains an electron less that at which it loses one. It is given only at sites where every carrier is on or beside the defect, so its mean needn't be the difference of the mean levels. A carrier counts as spread if under about half of it lies in a sphere of 15 atoms' volume. So small a cell can't hold a shallow, hydrogen-like state. A state with no unpaired electron is spin-restricted. Each method has its own state of each charge, which is the lowest that it found, except that one with a spread carrier has to be 0.7 eV lower to count, and one with a carrier trapped elsewhere 0.5 eV. Charges that weren't tried can be lower, as the film itself can trap further carriers. A bond is any contact within 0.45 Å of the covalent radii's sum that no third atom bridges at over 80°. Formation energies have the Fermi level at the method's own valence edge, and exchange atoms with black P and O₂ molecules. They leave out what the glass itself gained, where undoing the defect shows a gain. An atom's spin or share is that in its Voronoi cell.", "charges_tried": ["+1", "0", "−1"], "site": "1 of 6", "place_angstrom": [2.15, -0.59, 2.12], "bonds_of_the_O_that_was_there_in_r2scan": "Hf at 2.08, Hf at 2.14, Hf at 2.29, Hf at 2.30 Å", "the_host_cells_atoms_by_number_of_bonds_in_r2scan": {"Hf": {"6": 14, "7": 14, "8": 8}, "O": {"2": 1, "3": 41, "4": 29, "5": 1}}, "structure_before_relaxing_made_from_the_r2scan_host": {"lattice_angstrom": [[10.566, 0.143, -0.157], [0.142, 10.863, -0.103], [-0.16, -0.101, 11.085]], "positions_angstrom": {"Hf1": [2.83, 9.88, 4.2], "Hf2": [1.1, 7.46, 5.82], "Hf3": [1.39, 3.92, 6.67], "Hf4": [3.85, 0.9, 6.82], "Hf5": [7.63, 8.93, 0.02], "Hf6": [0.51, 0.97, 2.54], "Hf7": [5.43, 5.91, 0.82], "Hf8": [6.88, 2.79, 9.57], "Hf9": [0.2, 3.37, 9.79], "Hf10": [7.76, 5.95, 9.0], "Hf11": [4.7, 8.28, 9.58], "Hf12": [6.27, 1.46, 5.02], "Hf13": [2.4, 4.17, 1.29], "Hf14": [4.3, 10.54, 1.34], "Hf15": [9.91, 8.02, 3.05], "Hf16": [9.15, 10.54, 5.29], "Hf17": [3.37, 2.3, 9.87], "Hf18": [4.66, 7.24, 6.59], "Hf19": [7.89, 0.35, 2.36], "Hf20": [9.37, 0.56, 10.02], "Hf21": [6.86, 10.21, 8.13], "Hf22": [10.09, 8.23, 8.78], "Hf23": [8.76, 3.55, 6.16], "Hf24": [6.33, 8.5, 3.11], "Hf25": [0.06, 4.59, 3.46], "Hf26": [2.98, 2.38, 4.25], "Hf27": [1.3, 10.69, 7.79], "Hf28": [5.25, 2.62, 1.64], "Hf29": [8.43, 3.65, 1.19], "Hf30": [0.07, 6.25, 0.44], "Hf31": [7.87, 7.48, 5.91], "Hf32": [2.57, 5.91, 9.0], "Hf33": [5.49, 4.24, 6.86], "Hf34": [1.37, 9.25, 11.39], "Hf35": [6.95, 5.21, 3.91], "Hf36": [3.57, 5.76, 3.68], "O37": [3.37, 9.23, 10.92], "O38": [9.57, 8.49, 5.09], "O39": [4.22, 0.54, 4.81], "O40": [8.63, 4.25, 3.15], "O41": [2.27, 2.12, 6.36], "O42": [9.65, 5.28, 9.69], "O43": [1.65, 5.54, 2.61], "O44": [7.63, 1.1, 8.89], "O45": [7.4, 4.0, 7.93], "O46": [3.64, 5.94, 1.58], "O47": [0.39, 12.24, 8.94], "O48": [6.81, 3.52, 5.24], "O49": [5.11, 5.43, 5.17], "O50": [10.19, 3.73, 7.6], "O51": [8.99, 2.66, 10.37], "O52": [10.46, 3.65, 5.08], "O53": [4.62, 2.68, 5.79], "O54": [3.1, 7.26, 5.18], "O55": [4.35, 1.15, 11.2], "O56": [5.33, 8.9, 7.7], "O57": [0.48, 11.11, 0.58], "O58": [1.9, 2.61, -0.04], "O59": [2.14, 3.74, 8.69], "O60": [1.23, 8.68, 4.12], "O61": [7.28, 10.46, 4.15], "O62": [7.04, 4.73, 10.56], "O63": [3.84, 1.41, 2.5], "O64": [6.16, 7.8, 1.01], "O65": [2.97, 0.69, 8.67], "O66": [1.38, 2.88, 2.81], "O67": [6.01, 9.84, 10.01], "O68": [10.43, 4.32, 0.96], "O69": [8.49, 10.78, 0.35], "O70": [8.93, 7.05, 7.67], "O71": [0.64, 8.7, 7.35], "O72": [0.51, 8.13, 1.46], "O73": [8.61, 9.6, 9.19], "O74": [5.5, 6.5, 3.01], "O75": [8.98, 7.48, 10.52], "O76": [10.68, 6.4, 4.44], "O77": [6.57, 1.85, 3.04], "O78": [4.28, 3.85, 0.23], "O79": [2.4, 4.37, 4.91], "O80": [1.57, 5.08, 10.73], "O81": [3.95, 5.31, 7.51], "O82": [3.97, 3.81, 2.96], "O83": [7.83, 7.12, 3.82], "O84": [8.25, 5.44, 5.61], "O85": [5.99, 8.08, 5.23], "O86": [9.84, 10.76, 3.3], "O87": [0.06, 11.17, 6.43], "O88": [6.11, -0.6, 1.78], "O89": [9.62, 6.34, 2.04], "O90": [6.39, 6.3, 7.3], "O91": [4.21, 6.37, 10.19], "O92": [3.28, 7.69, 8.19], "O93": [6.61, 7.43, 9.67], "O94": [6.91, 2.36, 0.45], "O95": [5.85, 0.65, 6.95], "O96": [9.22, 1.97, 2.02], "O97": [1.09, 7.4, 10.07], "O98": [8.2, 1.56, 5.74], "O99": [6.47, 4.42, 1.95], "O100": [8.0, 9.49, 6.66], "O101": [0.52, 9.84, 9.56], "O102": [8.29, 8.94, 2.13], "O103": [1.32, 5.94, 7.26], "O104": [1.69, 0.76, 4.18], "O105": [2.78, 10.13, 6.31], "O106": [4.37, 9.18, 3.05], "O107": [5.03, 2.86, 8.65], "P108": [2.15, -0.59, 2.12]}}, "gap_in_hse06_ev": 5.63, "gap_in_r2scan_ev": 4.49, "levels": [{"charges": "+1/0", "above_valence_edge_in_hse06_ev": 4.59, "below_conduction_edge_in_hse06_ev": 1.04, "above_valence_edge_in_r2scan_ev": 3.67}, {"charges": "0/−1", "above_valence_edge_in_hse06_ev": 2.91, "below_conduction_edge_in_hse06_ev": 2.72, "above_valence_edge_in_r2scan_ev": 2.11}, {"charges": "+1/−1", "above_valence_edge_in_hse06_ev": 3.75, "below_conduction_edge_in_hse06_ev": 1.88, "above_valence_edge_in_r2scan_ev": 2.89}], "vertical_levels": [{"from_charge": "0", "to_charge": "+1", "above_valence_edge_in_hse06_ev": 2.95, "below_conduction_edge_in_hse06_ev": 2.68}, {"from_charge": "0", "to_charge": "−1", "above_valence_edge_in_hse06_ev": 5.11, "below_conduction_edge_in_hse06_ev": 0.52}, {"from_charge": "−1", "to_charge": "0", "above_valence_edge_in_hse06_ev": 1.5, "below_conduction_edge_in_hse06_ev": 4.13}], "u_by_charge_in_hse06_ev": {"0": -1.68}, "states_in_hse06": [{"charge": "+1", "unpaired_electrons": 0, "carriers": "on or beside the defect", "lowest_of_the_charges_tried_at_fermi_levels": "below 3.75 eV", "formation_energy_in_r2scan_ev": 4.65, "correction_included_in_hse06_ev": 0.13, "bonds_of_the_added_P": "O at 1.72, Hf at 2.48, Hf at 2.55 Å", "new_bonds_between_anions": ["O106–P108 at 1.72 Å"], "other_minima": [{"uncorrected_energy_over_this_in_hse06_ev": 0.12, "unpaired_electrons": 0}], "unpaired_electrons_tried_in_either_method": [0, 2], "starts": {"HSE06": 2, "r²SCAN": 18}, "largest_force_ev_per_angstrom": 0.03, "relaxed_positions_of_atoms_that_moved_over_0.15_angstrom": {"Hf1": [2.94, 9.81, 4.35], "Hf6": [0.41, 1.09, 2.55], "Hf8": [6.6, 2.65, 9.64], "Hf14": [4.82, 10.71, 0.45], "Hf17": [3.31, 2.48, 9.72], "Hf34": [1.48, 9.14, 11.31], "O37": [3.29, 9.55, 10.28], "O41": [2.21, 2.13, 6.17], "O42": [9.53, 5.26, 9.8], "O46": [3.75, 5.73, 1.6], "O55": [4.93, 1.43, 10.42], "O56": [5.43, 8.78, 7.73], "O57": [0.87, 11.0, 0.8], "O62": [6.88, 4.62, 10.53], "O63": [3.97, 1.27, 1.78], "O64": [6.71, 7.53, 1.24], "O65": [2.88, 0.86, 8.57], "O69": [8.68, 10.74, 0.42], "O75": [9.11, 7.58, 10.59], "O86": [9.83, 10.93, 3.39], "O93": [6.57, 7.29, 9.84], "O94": [7.04, 2.31, 0.57], "O102": [8.42, 9.04, 2.25], "O104": [1.89, 0.59, 3.81], "O106": [4.27, 8.78, 3.16], "O107": [4.91, 2.96, 8.4], "P108": [3.65, -2.15, 1.61]}}, {"charge": "0", "unpaired_electrons": 1, "carriers": "on or beside the defect", "formation_energy_in_r2scan_ev": 8.32, "bonds_of_the_added_P": "O at 1.88, Hf at 2.47, Hf at 2.58, Hf at 2.58, Hf at 2.60 Å", "new_bonds_between_anions": ["O63–P108 at 1.87 Å"], "atoms_with_most_spin": [{"atom": "P108", "spin": 0.36}, {"atom": "Hf34", "spin": 0.18, "from_the_added_atom_angstrom": 2.6, "bonds": "O at 1.97, O at 2.08, O at 2.12, O at 2.13, O at 2.29, P at 2.58 Å"}, {"atom": "O63", "spin": 0.18, "from_the_added_atom_angstrom": 1.9, "bonds": "P at 1.88, Hf at 2.05, Hf at 2.19, Hf at 2.78 Å"}], "other_minima": [{"uncorrected_energy_over_this_in_hse06_ev": 0.09, "unpaired_electrons": 1}], "unpaired_electrons_tried_in_either_method": [1], "starts": {"HSE06": 2, "r²SCAN": 17}, "largest_force_ev_per_angstrom": 0.031, "relaxed_positions_of_atoms_that_moved_over_0.15_angstrom": {"Hf5": [7.8, 8.82, 0.03], "Hf10": [7.78, 5.75, 8.9], "Hf11": [4.89, 7.95, 9.43], "Hf14": [4.85, 10.33, 0.43], "Hf30": [0.23, 6.26, 0.5], "Hf31": [8.03, 7.53, 5.82], "O37": [3.46, 8.91, 10.59], "O55": [4.55, 1.23, 11.0], "O56": [5.49, 8.74, 7.65], "O57": [0.27, 10.85, 0.7], "O63": [3.54, 1.72, 2.31], "O67": [6.0, 9.69, 9.99], "O69": [8.25, 10.79, 0.29], "O72": [0.81, 8.09, 1.53], "O75": [9.31, 7.71, 10.69], "O81": [3.69, 5.08, 7.34], "O85": [6.13, 7.98, 5.28], "O88": [6.01, -0.64, 1.96], "O90": [6.13, 6.09, 7.53], "O91": [4.31, 6.11, 10.08], "O92": [3.4, 7.52, 8.1], "O93": [6.86, 7.28, 9.74], "O103": [1.19, 6.0, 7.32], "O106": [4.33, 8.73, 3.43], "P108": [2.75, 0.08, 1.9]}}, {"charge": "−1", "unpaired_electrons": 0, "lowest_of_the_charges_tried_at_fermi_levels": "above 3.75 eV", "formation_energy_in_r2scan_ev": 10.44, "correction_included_in_hse06_ev": 0.0, "bonds_of_the_added_P": "Hf at 2.42, Hf at 2.50, Hf at 2.51, Hf at 2.56 Å", "unpaired_electrons_tried_in_either_method": [0], "starts": {"HSE06": 2, "r²SCAN": 12}, "largest_force_ev_per_angstrom": 0.028, "relaxed_positions_of_atoms_that_moved_over_0.15_angstrom": {"Hf1": [2.98, 9.77, 4.24], "Hf5": [7.76, 8.83, 0.02], "Hf10": [7.76, 5.77, 8.87], "Hf11": [4.86, 7.99, 9.43], "Hf12": [6.09, 1.35, 4.79], "Hf14": [4.81, 10.34, 0.49], "Hf18": [4.66, 7.11, 6.5], "Hf26": [2.89, 2.6, 4.32], "Hf28": [5.32, 2.65, 1.77], "Hf36": [3.63, 6.09, 3.53], "O37": [3.44, 8.94, 10.57], "O39": [4.46, -0.04, 5.06], "O45": [7.37, 3.86, 7.88], "O46": [3.66, 6.1, 1.44], "O53": [4.53, 2.53, 5.79], "O55": [4.44, 1.27, 11.2], "O56": [5.45, 8.77, 7.65], "O57": [0.31, 10.85, 0.72], "O63": [4.53, 1.76, 3.37], "O64": [6.09, 7.82, 0.88], "O69": [8.26, 10.79, 0.29], "O72": [0.75, 8.08, 1.52], "O74": [5.64, 6.38, 2.87], "O75": [9.24, 7.68, 10.68], "O77": [6.91, 1.86, 2.96], "O79": [2.19, 4.47, 4.87], "O81": [3.73, 5.12, 7.33], "O82": [3.85, 4.01, 2.89], "O87": [-0.07, 11.28, 6.57], "O88": [6.03, -0.68, 1.97], "O90": [6.18, 6.07, 7.44], "O91": [4.33, 6.12, 10.03], "O92": [3.37, 7.54, 8.11], "O93": [6.84, 7.33, 9.66], "O95": [5.81, 0.7, 7.09], "O98": [8.08, 1.57, 5.63], "O103": [1.18, 5.98, 7.33], "O104": [1.8, 0.83, 4.26], "O105": [2.63, 10.16, 6.4], "O106": [4.21, 8.37, 3.33], "P108": [2.72, -0.13, 1.98]}}]}